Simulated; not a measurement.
{"property": "capture of carriers at a defect's level", "host": "cubic BN", "formula": "BN", "space_group": "F-43m", "defect": "Fe on a site of B", "symbol": "Fe_B", "level": "(+1/0)", "method": "Every value is calculated by DFT, and not measured, in our plane-wave PAW DFT code. Each is under its method's name: the screened hybrid HSE06; DD-r²SCAN, which is r²SCAN with a share of 1/ε∞ = 0.224 of unscreened exact exchange; the middle-range hybrid HISS; or plain r²SCAN, whose gap is too narrow. The cell has 216 sites, on r²SCAN's lattice, with one mean-value k-point and smooth cutoffs centred on 480 eV (HSE06 and HISS) and 510 eV (DD-r²SCAN and r²SCAN). Each charge's start came from a search of many sites, shapes and spins in r²SCAN and HSE06. HSE06 relaxed those starts. To find two states that a downhill path joins, one charge's structure is then given the other charge and relaxed. Each method relaxed both states at those spins, and followed each along the line through the minima, with closed shells kept unpolarised. Lower electronic states were searched for at both minima's structures, and not at the other points. The points take a looser SCF tolerance than the default, which moved a test's energy by under 0.2 meV. Where the carrier leaves its orbital on the defect, the difference of the two curves is extended as a straight line. Levels have Kumagai and Oba's correction (Phys. Rev. B 89, 195205), and count from that method's own band edges. The ions beyond the cell are added, as a second vibration that a point charge displaces, to the relaxation energies, Huang–Rhys factors, light, barriers and cross-sections. Cross-sections follow Alkauskas, Yan and Van de Walle (Phys. Rev. B 90, 075202), on each method's anharmonic curves. All take HSE06's electron–phonon coupling with the bands within 26 meV of the edge, uncorrected for the cell's charge, and a point charge's Sommerfeld factor at HSE06's harmonic mean mass. That analysis is by our own code. There is no spin–orbit coupling, dispersion term, vibrational entropy or narrowing of the gap by vibrations.", "lab_check": {"result": "This kind missed most of the marks that were set before it was compared with measurements. Only its levels passed. The figures are HSE06's, mostly for Si, Ge and GaN, and no gate oxide or silicon nitride was checked.", "levels": "Passed in HSE06 and DD-r²SCAN, and missed in the other two. 55 of 57 were found, and missed by 0.13 eV on average (10% of the gap), and by up to 0.67. DD-r²SCAN's missed by 0.13, HISS's by 0.18 and r²SCAN's by 0.28. Differences within a host missed by 0.14 eV, which is 90% of their mean size, though those over 0.2 eV had the right sign in 93% of pairs. The only three in oxides (Ga₂O₃ and ZnO) were all about 0.4 eV too shallow (34 to 71% of their depth). HSE06's gaps of GaN and AlN are 8% too narrow, and the other hybrids' 5 to 16% too wide. Oxides' gaps may be further off.", "relaxation_energies": "Missed. 20 were too large by 0.17 eV on average (53% of the measured mean), as an offset and not a factor, and the other hybrids' were larger still. In GaN about 0.07 eV of that comes from how the measured ones are defined. Changes within a host were good to 28%, and those over 0.1 eV had the right sign in 96% of pairs. Ten phonon energies were 37% too low, largely as they leave out the ions beyond the cell.", "light": "Missed. All 16 energies were too low, by 0.45 eV on average (17%; DD-r²SCAN's missed by 12% and HISS's by 11%) and by up to 1.3 in ZnO, though changes over 0.2 eV within a host all had the right sign. Ten widths in GaN were within 11% on average, but their order was unreliable.", "cross_sections": "Missed badly. 30 of 44 got a value. The 16 that release under three times their relaxation energy were off by a median factor of 10, and by up to 10⁵. The other 14 were off by a median factor of about 6,000, and by up to 10¹⁰ or more, nearly all too low, as were all 7 at attractive centres.", "barriers": "Missed. The cross-sections' own had a value for only 11, which missed by 0.02 eV on average, or as much as their size. Of the 16 classical barriers on the curves, 8 were under 0.1 eV, and the rest were 0.12 to 2.3 eV. So a high barrier or a small cross-section here doesn't show that the real capture is slow."}, "known_error": "A random sample, of 69 levels of 25 defects, was repeated in HSE06 in a cell about twice as large, at one k-point. In gaps over 2 eV the levels moved by 0.3% of the gap on average, the relaxation energies by 1.5% of their mean and the barriers by 5% of theirs. In narrower gaps those were 1.3%, 7% and 27%, the last mostly in a few cases. Cross-sections typically moved under twofold, but at worst by over 10⁵ (in Ge). By the later, fuller set of those repeats, about one in nine distances between the minima, and one in seven Huang–Rhys factors, moved by 10% or more. Searching 26 crossings in all coordinates changed their barriers by about 20% of their mean, and lowered 5 by over 0.1 eV. In a small cell, VASP's HSE06 repeated 172 sums of the two relaxation energies to 0.3% of their mean in the wider gaps, and to 0.5% in the narrower. In one more it ended in another electronic state, and was 55% higher. A barrier that rests on an extended curve is rough. Searching 47 defects again, with three times the random moves, found a state that was over 0.1 eV lower at 5 of their 154 stable charges (3%), all in oxides.", "definitions": "Q is the mass-weighted distance along the straight line from the higher charge's minimum (x = 0) to the lower's (x = 1). A charge's relaxation energy is its energy at the other's structure above its own minimum. Its phonon energy is from the cell's curvature along Q about that minimum, and its Huang–Rhys factor counts the phonons in its relaxation. A barrier on the curves is the least classical energy at which the two states meet, with the carrier at its band's edge. Tunnelling or a crossing off the line can make a real activation energy far lower, and a repulsive centre's field adds to it. Marcus's is (released − λ)²/4λ, for the mean relaxation energy λ, where the two are within twofold. A capture is inverted if it releases more than the final charge's relaxation energy. Light's energies are vertical ones, between the level and that band's edge. They're given where they lie in the gap and both charges keep the carrier on the defect, and don't show that it glows. A width is at half height, for a Gaussian. It takes one vibration along the line for all those in the cell, and so is narrower than they would give wherever soft and stiff ones both take part. A cross-section is for direct capture by many phonons alone, into one final structure, and is the coefficient over √(3kT/m), with the density-of-states mass. It leaves out capture through excited or hydrogen-like states, other vibrations, Auger capture and light, so a real one can be far larger. The carrier is taken to be in its band, though many oxides trap holes by themselves. A host's atom between the sites, with an empty site beside it, has sometimes just swung aside by about 1 Å, with its bonds whole. A small v is a vacancy.", "notes_with_values_in_HSE06_unless_they_name_another_method": ["Some of these results are doubtful; see the notes after them."], "band_gap_eV": {"HSE06": 5.79, "DD-r²SCAN": 6.68, "HISS": 6.65, "r²SCAN": 5.0}, "level_above_valence_band_eV": {"HSE06": 0.45, "DD-r²SCAN": 0.68, "HISS": 0.53, "r²SCAN": 0.43}, "distance_between_the_minima_u½Å": {"HSE06": 0.55, "DD-r²SCAN": 0.5, "HISS": 0.52, "r²SCAN": 0.55}, "longest_move_of_an_atom_Å": {"HSE06": 0.06, "DD-r²SCAN": 0.05, "HISS": 0.05, "r²SCAN": 0.05}, "part_of_each_relaxation_energy_from_ions_beyond_the_cell_eV": 0.15, "states": [{"charge": 1, "net_spin_μB": 4, "structure_in_HSE06": "One Fe lies on a 4-fold site of B, with 4 N at 1.77 to 1.79 Å.", "relaxation_energy_eV": {"HSE06": 0.39, "DD-r²SCAN": 0.39, "HISS": 0.43, "r²SCAN": 0.37}, "phonon_energy_meV": {"HSE06": 82, "DD-r²SCAN": 90, "HISS": 92, "r²SCAN": 80}, "Huang_Rhys_factor": {"HSE06": 3.8, "DD-r²SCAN": 3.6, "HISS": 3.9, "r²SCAN": 3.7}}, {"charge": 0, "net_spin_μB": 5, "structure_in_HSE06": "One Fe lies on a 4-fold site of B, with 4 N at 1.81 Å.", "relaxation_energy_eV": {"HSE06": 0.46, "DD-r²SCAN": 0.45, "HISS": 0.48, "r²SCAN": 0.44}, "phonon_energy_meV": {"HSE06": 94, "DD-r²SCAN": 101, "HISS": 102, "r²SCAN": 90}, "Huang_Rhys_factor": {"HSE06": 4.2, "DD-r²SCAN": 3.9, "HISS": 4.2, "r²SCAN": 4.1}}], "electron_capture": {"reaction": "Fe_B(+1) + e⁻ → Fe_B(0)", "centre": "attractive", "energy_released_eV": {"HSE06": 5.34, "DD-r²SCAN": 6.0, "HISS": 6.13, "r²SCAN": 4.57}, "barrier_on_the_curves_eV": {"HSE06": "over 2.5", "DD-r²SCAN": "over 2.5", "HISS": "over 2.5", "r²SCAN": "over 2.5"}, "Marcus's_barrier_eV": {"HSE06": "over 2.5", "DD-r²SCAN": "over 2.5", "HISS": "over 2.5", "r²SCAN": "over 2.5"}, "emitted_light_eV": {"HSE06": 4.88, "DD-r²SCAN": 5.55, "HISS": 5.64, "r²SCAN": 4.13}, "its_width_at_0_K_eV": {"HSE06": 0.56, "DD-r²SCAN": 0.56, "HISS": 0.58, "r²SCAN": 0.54}, "absorbed_light_that_frees_the_carrier_eV": {"HSE06": 5.72, "DD-r²SCAN": 6.4, "HISS": 6.55, "r²SCAN": 4.94}, "doubts_on_the_cross_section": "In HSE06 the capture releases over three times its relaxation energy, where one vibration gives far too little, and other routes usually take over. The coupling is that of one of several orbitals of nearly the same energy, so the carrier's own may differ. An attractive centre often captures much faster through its hydrogen-like states.", "direct_multiphonon_cross_section_at_300_K_cm²": {"HSE06": "under 1e-24", "DD-r²SCAN": "under 1e-24", "HISS": "under 1e-24", "r²SCAN": "under 1e-24"}, "in_HSE06": {"coupling_eV_per_u½Å": 0.029, "coupling_taken_at": "Fe_B(0)", "Sommerfeld_factor_at_300_K": 14.0}}, "hole_capture": {"reaction": "Fe_B(0) + h⁺ → Fe_B(+1)", "centre": "neutral", "energy_released_eV": {"HSE06": 0.45, "DD-r²SCAN": 0.68, "HISS": 0.53, "r²SCAN": 0.43}, "barrier_rests_on_an_extended_curve_in": "HSE06, DD-r²SCAN, HISS and r²SCAN", "barrier_on_the_curves_eV": {"HSE06": 0.0, "DD-r²SCAN": 0.06, "HISS": 0.01, "r²SCAN": 0.0}, "Marcus's_barrier_eV": {"HSE06": 0.0, "DD-r²SCAN": 0.04, "HISS": 0.0, "r²SCAN": 0.0}, "emitted_light_eV": {"HSE06": 0.06, "DD-r²SCAN": 0.28, "HISS": 0.1, "r²SCAN": 0.06}, "absorbed_light_that_frees_the_carrier_eV": {"HSE06": 0.91, "DD-r²SCAN": 1.13, "HISS": 1.01, "r²SCAN": 0.86}, "direct_multiphonon_cross_section_at_300_K_cm²": {"HSE06": 1.4e-14, "DD-r²SCAN": 6.5e-15, "HISS": 1.1e-14, "r²SCAN": 1.4e-14}, "its_range_among_the_hybrids_in_decades": 0.3, "in_HSE06": {"coupling_eV_per_u½Å": 0.15, "coupling_taken_at": "Fe_B(+1)", "Sommerfeld_factor_at_300_K": 1.0, "coefficient_at_300_K_cm³_per_s": 1.6e-07, "cross_section_cm²": {"150 K": 1.9e-14, "450 K": 1.1e-14}, "its_activation_energy_near_300_K_eV": -0.01}}, "agreement_between_methods": {"the_level_lies": {"in the gap's lower half": "HSE06, DD-r²SCAN, HISS and r²SCAN"}, "the_lower_barrier_on_the_curves_is": {"the hole's": "HSE06, DD-r²SCAN, HISS and r²SCAN"}, "the_electron's_capture_is": {"inverted": "HSE06, DD-r²SCAN, HISS and r²SCAN"}, "the_hole's_capture_is": {"inverted": "HSE06, DD-r²SCAN, HISS and r²SCAN"}, "range_of_λ_among_the_hybrids_as_percent_of_its_mean": 8}, "atoms_in_HSE06": {"orbital_that_takes_the_carrier": "By Löwdin's projections at x = 0.5 and one k-point, which can make like atoms differ, it has 29% on N1 (mostly p), 22% on Fe1 (mostly d), 10% on N2 (mostly p) and 9% on N3 (mostly p), and 6% on the half of the atoms that is furthest from the defect.", "bonds_and_near_distances_that_change_most_Å_from_+1_to_0": ["B3–N1 1.576 → 1.526", "N2–B1 1.574 → 1.526", "B4–N1 1.574 → 1.526", "B2–N3 1.572 → 1.526", "N1–Fe1 1.772 → 1.810", "N2–Fe1 1.780 → 1.810"], "columns": "atom | place at x = 0, in Å from the defect's middle | move to x = 1, in Å | moments at x = 0 and 1, in μB | Bader charges likewise", "nearest_atoms": ["Fe1 | 0.00 0.00 0.00 | -0.01 0.01 -0.01 | 3.30 3.82 | 1.58 1.57", "N1 | -1.00 1.04 -1.03 | -0.06 0.01 -0.01 | -0.01 0.17 | -1.85 -2.10", "N2 | 0.99 1.06 1.02 | 0.04 -0.01 0.02 | 0.12 0.17 | -1.96 -2.10", "N3 | 0.99 -1.02 -1.06 | 0.04 -0.01 0.01 | 0.13 0.17 | -1.97 -2.10", "N4 | -1.03 -1.04 1.04 | -0.02 0.00 0.00 | 0.19 0.17 | -2.03 -2.11", "B1 | 1.82 0.01 1.84 | 0.01 0.02 0.00 | 0.01 0.02 | 2.23 2.24", "B2 | 1.83 -1.84 -0.01 | 0.01 0.00 -0.01 | 0.01 0.02 | 2.23 2.24", "B3 | -1.84 -0.01 -1.85 | -0.01 0.03 0.00 | 0.01 0.02 | 2.23 2.24", "B4 | -1.84 1.85 0.01 | -0.01 -0.01 -0.03 | 0.01 0.02 | 2.23 2.24"]}, "curves_in_HSE06": {"columns": "x | Q in u½Å | the cell's energy in eV above its own minimum, of Fe_B(+1) | of Fe_B(0). Brackets mark a point that the curve leaves out, as one charge's electrons are changing their state there or before it, and a dash one that wasn't obtained.", "points": ["-3.25 | -1.78 | 2.599 | 5.244", "-2.38 | -1.30 | 1.400 | 3.373", "-1.56 | -0.85 | 0.601 | 1.962", "-0.76 | -0.42 | 0.142 | 0.940", "0.00 | 0.00 | 0.000 | 0.308", "0.25 | 0.14 | 0.015 | 0.174", "0.50 | 0.27 | 0.060 | 0.078", "0.75 | 0.41 | 0.135 | 0.020", "1.00 | 0.55 | 0.237 | 0.000", "1.67 | 0.91 | (0.539) | 0.143", "2.37 | 1.29 | – | 0.607", "3.06 | 1.68 | – | 1.408", "3.78 | 2.07 | – | 2.609"]}, "host_crystal": {"primitive_cell_Å": ["1.8049 -1.8049 0.0000", "-1.8049 0.0000 -1.8049", "1.8049 1.8049 0.0000"], "supercell_matrix": [[-3, 0, 3], [-3, 0, -3], [-3, -6, -3]], "nearest_image_Å": 10.8, "means_over_directions_in_r²SCAN": {"optical_permittivity": 4.46, "static_permittivity": 6.93, "mean_longitudinal_optical_phonon_meV": 161}, "masses_of_one_band_and_valley_in_HSE06": {"electron": {"density_of_states": 0.41, "harmonic_mean": 0.37}, "hole": {"density_of_states": 1.0, "harmonic_mean": 0.49}}}, "notes_on_the_results": {"notes_with_values_in_HSE06_unless_they_name_another_method": ["This Fe_B(+1) lies 1.00 eV above the lowest that was found at that charge, which has a net spin of 0 μB against this one's 4. The level between the two charges' lowest states is at 1.45 eV from the valence band's edge.", "At its own structure Fe_B(+1) has a lower electronic state than the one whose values are given: by 0.69 eV in HSE06 (net spin 0 μB), 0.33 eV in DD-r²SCAN (net spin 0 μB), 0.65 eV in HISS (net spin 0 μB) and 0.90 eV in r²SCAN (net spin 0 μB).", "At the other charge's structure Fe_B(+1) has a lower electronic state than the one whose values are given: by 0.59 eV in HSE06 (net spin 0 μB), 0.23 eV in DD-r²SCAN (net spin 0 μB), 0.55 eV in HISS (net spin 0 μB) and 0.84 eV in r²SCAN (net spin 0 μB).", "One carrier changes the net spin by only 1 μB, so no single capture joins the two charges' lowest states."]}, "run_times": ["HSE06 relaxation and search for lower electronic states in our DFT code, 4 runs (216 atoms): 25 to 68 s each on one H100.", "HSE06 in our DFT code: both charges' relaxations, the points of both curves, and the searches for lower electronic states (216 atoms): 251 s on one H100.", "HSE06 relaxation of the perfect supercell, and band edges in the primitive cell, in our DFT code (216 atoms): 10 s on one H100.", "HSE06 electron–phonon couplings with the band edges in our DFT code (216 atoms): 105 s on one H100.", "DD-r²SCAN in our DFT code: both charges' relaxations, the points of both curves, and the searches for lower electronic states (216 atoms): 280 s on one H100.", "DD-r²SCAN relaxation of the perfect supercell, and band edges in the primitive cell, in our DFT code (216 atoms): 12 s on one H100.", "HISS in our DFT code: both charges' relaxations, the points of both curves, and the searches for lower electronic states (216 atoms): 289 s on one H100.", "HISS relaxation of the perfect supercell, and band edges in the primitive cell, in our DFT code (216 atoms): 22 s on one H100.", "r²SCAN in our DFT code: both charges' relaxations, the points of both curves, and the searches for lower electronic states (216 atoms): 919 s on 32 vCPUs (AMD EPYC 9755).", "r²SCAN relaxation of the perfect supercell, and band edges in the primitive cell, in our DFT code (216 atoms): 12 s on 32 vCPUs (AMD EPYC 9755)."]}